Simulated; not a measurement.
{"formula": "Sr2ZnIn3", "space_group": "Cm", "property": "optical response and colour of a metal", "method": {"name": "r²SCAN", "program": "dft", "known_error": "In our tests on 21 metals, its reflectance near 633 nm missed the measured one by 4 percentage points in the median, but by 19 to 28 in copper, TiN and AuAl₂, and in an earlier test by 38 in VN."}, "notes": ["The spectrum is that of independent particles, without local fields or spin–orbit coupling. The free electrons' damping isn't calculated, but taken as 0.1 eV. The transitions between bands are smeared by 0.1 eV, and their lifetimes, which would smooth peaks and dips, are left out.", "A reflectance is a flat surface's at normal incidence, and the colour is that of its mirror reflection in daylight. They and ε are means over polarisations. The film is free-standing and has that mean ε, and the sunlight is AM1.5G. The sphere is far smaller than the wavelength, and a value for a range is a mean over photon energy.", "The lowest plasmon is taken as the first energy at which ε₁ rises through zero with an ε₂ under 2, or under 5 if that zero is sharp. The strongest peak of energy loss can lie far higher. Over 8 eV ε₁ often grazes zero, so the plasmon can be many eV wide, and another zero could have counted. Its energy hasn't been tested against measurement."], "values": {"unscreened_plasma_energy_of_free_electrons_eV": 3.29, "least_unscreened_plasma_energy_over_polarisations_eV": 2.89, "polarisation_of_plasmon_and_onset": "in the direction in which the crystal conducts best", "lowest_plasmon_eV": 10.89, "interband_onset_eV": null, "reflectance_percent": {"450 nm": 59, "550 nm": 61, "633 nm": 58, "650 nm": 58}, "permittivity_at_633_nm": {"ε1": 2.8, "ε2": 29}, "interband_ε2": {"0.5 eV": 17, "0.75 eV": 21, "1 eV": 29, "1.25 eV": 20, "1.5 eV": 25, "2 eV": 29, "3 eV": 14, "5 eV": 3.7}, "colour_CIELAB": {"L*": 82, "a*": -1, "b*": 1, "C*": 1}, "sunlight_absorbed_by_an_opaque_piece_percent": 43, "daylight_through_a_10_nm_film_percent": 17, "width_of_hyperbolic_range_eV": 0.0, "absorption_of_a_small_sphere_in_water_um2_per_um3": {"400 to 700 nm": 13, "700 to 1350 nm": 4.4}, "mean_interband_ε2_from_800_to_2500_nm": 23}, "structure": {"cell": {"a": 11.684, "b": 4.944, "c": 8.076, "beta": 133.7}, "sites": [["Sr", "2a", 0, 0, 0], ["Sr", "2a", 0.0882, 0, 0.5875], ["Zn", "2a", 0.3748, 0, 0.558], ["In", "2a", 0.3819, 0, 0.1972], ["In", "2a", 0.6918, 0, 0.9888], ["In", "2a", 0.7165, 0, 0.4061]], "relaxed_in": "r²SCAN", "starting_structure": "a calculated one from the Alexandria database"}, "ground_state": {"method": "r²SCAN", "program": "dft", "energy_above_hull_meV_per_atom": 4, "magnetic_order": "none"}, "notes_on_the_results": {"notes": ["The free electrons' plasma energy is 3.29 eV (3.8 along b, 3.2 at 32° from a and 2.9 at 12° from c). The plasmon is given for light polarised in the direction in which the crystal conducts best. That polarisation's ε₁ first rises through zero at 0.70 eV, but with an ε₂ of 27 that is too damped to count as a plasmon. The lowest zero that is sharp, or has little loss, is the plasmon at 10.89 eV.", "Up to 8 eV, the mean ε₂ of the transitions between bands has local peaks of 31 at 1.0 eV and 29 at 2.0 eV. For light polarised in the direction in which the crystal conducts best, the ε₂ of the transitions between bands is already over 1 at 0.3 eV, the lowest energy that is looked at, so no onset is given. A clear window, in which it stays under 1 just above the plasmon, is looked for only where the plasmon lies under 5 eV.", "At 633 nm, depending on the polarisation, the reflectance runs from 57 to 60%, a contrast of 3 points.", "The absorption of a small sphere of it in water has no strong, clear peak between 0.5 and 5 eV, but rises to 144 μm² per μm³ by 5 eV. The sphere's plasmon needs ε₁ near −3.5 and a small ε₂.", "From 0.99 eV to 1.19 eV, ε₁ is negative for one polarisation and positive for another, and that is the widest of several such stretches. But to count as hyperbolic it has to be larger in size than ε₂ in both, and no such range is 0.05 eV wide. Within that stretch it comes nearest at 1.08 eV, where ε is −4.9 + 31i perpendicular to the bc plane and 20 + 21i along c."]}, "run_times": {"this_property": ["r²SCAN single point with independent-particle optics (6 atoms, 360 k-points, 57 empty bands): 13 min on 4 vCPUs (AMD EPYC)."]}}